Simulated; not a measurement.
{"formula": "BaSr2GaO4F", "space_group": "I4/mcm", "property": "effective masses", "method": {"name": "r²SCAN without spin–orbit coupling or phonons, as the bare bands' conductivity masses, averaged over each edge's carriers at 300 K", "program": "The DFT code and BoltzTraP2 26.3.1"}, "notes": ["A carrier's mass is the harmonic mean over directions.", "The distance to the next band is the least at one k-point, among the states within 0.1 eV of the edge.", "Coordinates of k are in the reciprocal axes of the conventional cell.", "The remaining notes are on the crystal's structure and ground state.", "The gap in r²SCAN is typically 20 to 30% too narrow, by our tests."], "caution": "Some of these results are doubtful; see the notes after them.", "structure": {"cell": {"a": 6.904, "c": 11.424}, "sites": [["Ba", "4a", 0, 0, 0.25], ["Sr", "8h", 0.1676, 0.6676, 0], ["Ga", "4b", 0, 0.5, 0.25], ["O", "16l", 0.1432, 0.6432, 0.3576], ["F", "4c", 0, 0, 0]], "relaxed_in": "r²SCAN", "starting_structure": "a calculated one from the Materials Cloud three-dimensional crystals database, as copied in the data set Massive Atomic Diversity"}, "values": {"electron_mass_mₑ": 0.42, "electron_masses_by_direction_mₑ": {"in the ab plane": 0.43, "along c": 0.4}, "electron_density_of_states_mass_mₑ": 0.41, "effective_density_of_conduction_states_at_300_K_per_cm3": 6.6e+18, "conduction_bottom_at": "Γ", "distance_to_the_next_conduction_band_eV": 1.1, "hole_mass_mₑ": 3.1, "hole_masses_by_direction_mₑ": {"in the ab plane": 4.1, "along c": 2.0}, "hole_density_of_states_mass_mₑ": 6.1, "effective_density_of_valence_states_at_300_K_per_cm3": 3.8e+20, "valence_top_at": "zone-boundary point k = (0.5, 0.5, 0)", "distance_to_the_next_valence_band_eV": 0.0}, "ground_state": {"method": "r²SCAN", "program": "dft", "energy_above_hull_meV_per_atom": 0, "magnetic_order": "none"}, "notes_on_the_results": {"on_the_method": {"known_error": "We have no test on bands as narrow as its holes', whose masses depend strongly on the functional, and whose real carriers often hop as small polarons, while in our tests the electrons' masses of 12 semiconductors were 8% off HSE06's."}}, "run_times": {"this_property": ["r²SCAN single point with band energies, 2 runs (18 atoms, 32 k-points): 9 s (bands at 21 k-points) and 13 s (bands at 27 k-points) on 4 vCPUs (AMD EPYC).", "r²SCAN single point with band energies, 4 runs (18 atoms, 32 k-points): from 12 s (bands at 166 k-points) to 21 s (bands at 320 k-points) on 16 vCPUs (AMD EPYC), summing to 69 s.", "BoltzTraP2, band interpolation and Boltzmann transport (18 atoms, 6 bands, 414 irreducible k-points): 10 s on 4 vCPUs (Intel Xeon).", "Together these used 21 vCPU-minutes."]}}